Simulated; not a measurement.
{"formula": "SiSeS", "space_group": "C2/m", "property": "point defect", "of": {"defect": "N on Se's site"}, "method": {"name": "HSE06 supercell at one k-point, with the atoms held where r²SCAN+rVV10 left them after a search in PBEsol, and corrected for its size", "program": "VASP 6.6.1, with our DFT code for the band gap and the permittivities, and pydefect 0.10.1 for the correction", "known_error": "Only two deep acceptors' levels were checked, which were 0.06 and 0.13 eV deeper than measured; it binds localised holes less deeply than our study in r²SCAN, by up to 2 eV in the widest gaps."}, "notes": ["Charges from +1 to −1 were calculated, in a supercell of 48 atoms whose images lie 11.4 Å apart. There, at one mean-value k-point, away from Γ, VASP relaxed eight defect structures with PBEsol, and then, with r²SCAN+rVV10, the best at each charge that the defect held. A relaxation stops, often at its first step in the second functional, once it is predicted to gain under 4 meV more in the first or 8 meV in the second, and that gain is counted. One that runs out of steps may have up to 50 meV left. The size correction (after Kumagai and Oba) uses a static permittivity of 3.7 to 8.4 by axis.", "Only the nearest neighbours are listed, so longer bonds may be left out.", "The remaining notes are on the crystal's structure and ground state.", "The gap in r²SCAN+rVV10 is typically 20 to 30% too narrow, by our tests."], "caution": "Some of these results are doubtful; see the notes after them.", "values": {"host_band_gap_eV": 3.14, "stable_charges": [0, -1], "further_charges_may_be_stable": true, "transition_levels": [{"charges": "0/-1", "above_valence_band_eV": 0.99, "below_conduction_band_eV": 2.15}]}, "structure": {"cell": {"a": 11.296, "b": 5.684, "c": 5.688, "beta": 120.38}, "sites": [["Si", "4g", 0, 0.2439, 0], ["Se", "4i", 0.3734, 0, 0.6543], ["S", "4i", 0.1137, 0, 0.9046]], "relaxed_in": "r²SCAN+rVV10", "starting_structure": "a calculated one from the Open Quantum Materials Database"}, "ground_state": {"method": "r²SCAN+rVV10", "program": "our DFT code", "energy_above_hull_meV_per_atom": 15, "magnetic_order": "none"}, "notes_on_the_results": {"notes": ["VASP then ran HSE06 on three of the defect's structures and on the perfect cell, with the atoms held. Those are the states that were stable in r²SCAN or might become so, and the hybrid hasn't tested any other charge. The valence-band top is the perfect cell's highest level, moved by r²SCAN's step from its k-point to the true top, and the gap of 3.1 eV is HSE06's by our DFT code.", "As the Fermi level rises through the gap, the defect's charge goes from 0 to −1. (0/−1) lies 0.99 eV above the valence-band top and 2.15 eV below the conduction-band bottom. No positive state was found to be stable in the gap (but no starting structure put a second hole into the first one's distortion).", "Counting from the valence-band top, the study from r²SCAN+rVV10's energies, in the same gap, has (0/−1) at 1.41 eV. That study's energy at a charge of 0 isn't plain r²SCAN's, whose self-interaction tends to spread a carrier. The trapped hole's energy is taken from its orbital, as calculated in the same structure without that carrier.", "At a charge of −1, it has 2 Si at 1.68 Å, where Se had 2 Si at 2.28 Å, and lies 0.7 Å off the site. At a charge of 0, with one unpaired electron and 94% of the atoms' spin on one N and one Se, it has 2 Si at 1.69 Å, where Se had 2 Si at 2.28 Å, and lies 0.9 Å off the site.", "With self-interaction taken out, the study in r²SCAN traps a hole 1.41 eV from the valence-band top, at a charge of 0. Methods can differ by half an eV or more on such a carrier, even on one structure.", "HSE06 often makes so wide a gap too narrow, by a few tenths of an eV or, in the widest, by over 2 eV, so levels may lie further from one edge or both than is given, and one just inside the true gap may be missed."]}, "run_times": {"this_property": ["Our DFT code, r²SCAN single point, 2 runs (6 atoms): 7 s (60 k-points) and 10 s (245 k-points) on 4 vCPUs (AMD EPYC).", "Our DFT code, r²SCAN single point with band energies, 4 runs (6 atoms): from 6 s (60 k-points, bands at 15 k-points) to 10 s (60 k-points, bands at 118 k-points) on 4 vCPUs (AMD EPYC), summing to 30 s.", "Our DFT code, HSE06 single point with band energies, 2 runs (6 atoms, 60 k-points): 33 s (bands at 3 k-points) and 37 s (bands at 1 k-point) on 16 vCPUs (AMD EPYC).", "Our DFT code, r²SCAN DFPT Γ-point phonons, permittivity and Born charges with their ground state (6 atoms, 120 k-points, further k-points of its own for the field's response): 21 s on 16 vCPUs (AMD EPYC).", "pydefect, finite-size charge corrections, 16 runs: 2 to 3 s each on 4 vCPUs, summing to 41 s.", "Its runs, timed or not, include those on the perfect crystal, and the semilocal search for the defect's structures."]}}